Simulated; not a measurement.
{"formula": "K2NpPuN4", "space_group": "P2/m", "property": "refractive index and optical absorption", "method": {"name": "r²SCAN by independent particles, moved to HSE06's gap, without excitons, local fields, phonons or spin–orbit coupling", "program": "dft", "known_error": "We have no test on magnets, and in our tests on 54 other crystals with direct gaps over 1.2 eV, it missed the refractive index measured below the gap by 3% on average."}, "notes": ["Spin–orbit coupling, which is left out, splits a partly filled f shell, and may change the gap and this spectrum markedly.", "The onsets share the error of HSE06's gap. We have no test on such magnets, and in our tests on four magnetic dioxides of actinides HSE06 missed the measured gap by 0.3 eV on average.", "Coordinates of k are in the reciprocal axes of the conventional cell.", "The remaining notes are on the crystal's structure and ground state.", "A partly filled 5f shell has several states in r²SCAN, and a calculation can end in one that is up to 0.1 eV per atom above the lowest, with another gap and another ranking of the magnetic orders.", "The ground state's moments on neptunium and plutonium are the spins alone, without the orbital moments that spin–orbit coupling brings. The real moments on neptunium and plutonium, and their order, may be quite different, or they may vanish.", "r²SCAN can choose the wrong magnetic order, or give one to a crystal that really has none."], "caution": "Some of these results are doubtful; see the notes after them.", "structure": {"cell": {"a": 6.054, "b": 3.539, "c": 6.654, "beta": 107.51}, "sites": [["K", "1a", 0, 0, 0], ["K", "1e", 0.5, 0.5, 0], ["Np", "1f", 0, 0.5, 0.5], ["Pu", "1g", 0.5, 0, 0.5], ["N", "2m", 0.2092, 0, 0.663], ["N", "2n", 0.2569, 0.5, 0.3404]], "relaxed_in": "r²SCAN", "starting_structure": "a calculated one from the Alexandria database"}, "values": {"refractive_index_at_long_wavelengths": 2.83, "electronic_permittivity": 8.01, "refractive_index_at_589_nm": 3.1, "refractive_index_at_589_nm_by_polarisation": {"perpendicular to the ab plane": 2.34, "along a": 3.49, "along b": 3.38}, "birefringence_at_long_wavelengths": 1.062, "birefringence_at_589_nm": 1.149, "abbe_number": null, "onset_of_direct_absorption_at_1_per_μm_eV": 1.4, "onset_above_band_gap_eV": 0.11, "onset_of_direct_absorption_at_10_per_μm_eV": 1.63, "direct_absorption_at_589_nm_per_μm": 15, "efficiency_of_an_ideal_solar_cell_0.5_μm_thick_by_direct_absorption_percent": 29.8}, "ground_state": {"method": "r²SCAN", "program": "dft", "energy_above_hull_meV_per_atom": 0, "magnetic_order": "ferromagnetic", "kind_of_order_is_decided_in_this_method": false}, "notes_on_the_results": {"notes": ["Every transition is moved up by 0.83 eV, which makes the least direct gap 1.37 eV, as in HSE06. The band gap in HSE06 is 1.29 eV, and without phonons nothing is absorbed between the two.", "The transition across r²SCAN's least direct gap, at the zone-boundary point k = (0, 0.5, 0.5), is weak: its Kane energy 2|p|²/m is 0.30 eV, as a mean over polarisations. The first transition at that point whose mean Kane energy is 1 eV or more lies 2.47 eV higher.", "Some polarisation reaches 1 per μm at 1.37 eV, and at 2.17 eV all of them do, a spread of 0.79 eV. The first polarisation lies along b and the last nearly perpendicular to the ab plane, 90° apart.", "Up to 8 eV, the mean ε₂, smoothed by 0.1 eV, has 5 peaks, of which the lowest in energy and the most prominent are 5.9 at 1.7 eV, 5.7 at 2.3 eV, 6.1 at 4.7 eV and 6.0 at 5.6 eV.", "Light of 589 nm lies above the direct gap, so the index there is the real part of a complex one, which we haven't tested and which can change fast with the wavelength. The mean index doesn't rise from 656 nm to 486, where it is 2.79 and 2.55, so it has no Abbe number.", "Sunlight (AM1.5G) offers 36.0 mA/cm² above the band gap of 1.29 eV, of which a film 500 nm thick on a mirror, with no reflection at its front, absorbs 32.6 by direct transitions. With only the radiative loss of a perfect absorber with that gap, a film's efficiency would be 29.8%. That is as uncertain as the absorption near the edge.", "The shift exceeds the gap that it corrects, so the strength of the absorption near the edge is uncertain. Where that absorption is strong, the index is uncertain too, even at long wavelengths. In a magnet one shift for all transitions is crude, and those within an ion's own shell, which colour many such crystals, are missing. With Np and Pu, spin–orbit coupling could lower the edge by anything from almost nothing to about 1.2 eV, and no value from this spectrum is corrected for that. If p, d or f levels of Np and Pu form a band edge, spin–orbit coupling mixes them, which can brighten a weak or forbidden transition, though not one that parity forbids, and can shrink the spread between polarisations. r²SCAN misplaces the f levels of Np and Pu, so the transitions from or to them are unreliable.", "The remaining notes are on the crystal's structure and ground state.", "The magnetic order is undecided, since the lowest states are too close to rank with confidence.", "The gap depends on the order: in r²SCAN and on the same k-points, another state, with opposed spins and no net moment, has a gap that is 0.05 eV wider.", "r²SCAN puts the filled 5f levels of neptunium and plutonium too high and the empty ones too low, so the real gap may be much wider than r²SCAN's. Spin–orbit coupling, which is left out, splits the 5f bands of neptunium and plutonium, and may change the band gap markedly."]}, "run_times": {"this_property": ["HSE06 single point with band energies, 2 runs (8 atoms, 54 k-points, bands at 7 k-points, spin-polarised): 3.5 to 14 min each on 16 vCPUs.", "PBEsol+U single point, 6 runs (8 atoms, 16 k-points, spin-polarised): 21 to 38 s each on 4 vCPUs (Intel Xeon), summing to 2.5 min.", "PBEsol+U search for the lowest filling of the orbitals (8 atoms, 16 k-points, spin-polarised, light settings): 2.5 min on 4 vCPUs (Intel Xeon).", "r²SCAN single point with independent-particle optics, 2 runs (8 atoms, 672 k-points, spin-polarised): 2.0 min (1 k-point for the optics, 36 empty bands) and 9.3 min (52 empty bands, k·p interpolation between the k-points) on 16 vCPUs (Intel Xeon).", "Together these used 7.9 vCPU-hours."]}}